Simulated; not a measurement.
{"formula": "HfZrO4", "space_group": "P-1", "property": "a dopant's or impurity's charge states, levels and formation energy", "of": {"defect": "Be on Hf's site"}, "series": ["Guests on Hf's site in HfZrO4 (P-1)", "Be on Hf's site in different crystals"], "results": {"r²SCAN": {"method": {"name": "r²SCAN supercell at one k-point, searched from several starting structures in PBEsol, with more supplied afterwards, corrected for its size, and set against HSE06's band edges, with the energies of the states that are stable or nearly so from a larger supercell of 144 atoms", "program": "VASP 6.6.1 for the supercells and the alignment of the band edges, and our DFT code for the host's permittivities, gap in HSE06 and competing phases, with our own scripts for the search, the relaxations and the size correction", "known_error": "As it's run here, against 16 measured levels of s and p elements on a site (12 in Si or Ge), this method was 0.09 eV off on average, or 7% of the gap (34% at worst), where guessing mid-gap is 31% off. That passed our mark. It gave no value for 2 more. The tests of the method as it's run here weren't blind: the calculation, and our rules for which values count, were refined after results on those cases had been seen, though nothing was fitted to them. Formation energies were checked only for 8 interstitial 3d metals in Si, and were 0.43 eV (16%) from measured ones on average, and mostly too low.", "formation_energies": "They are VASP's, all lowered by 0.16 eV, which is our DFT code's difference from it on single points at a charge of −2, each with its own elements. That is because VASP's PAW files here are lighter. At a charge of +1 the shifted energy still lies about 0.16 eV above our DFT code's."}, "values": {"host_band_gap_in_HSE06_eV": 5.38, "stable_charges": null, "transition_levels": [{"charges": "+2/+1", "above_valence_band_eV": 0.62, "below_conduction_band_eV": 4.76}, {"charges": "+1/0", "above_valence_band_eV": null, "below_conduction_band_eV": null}, {"charges": "0/-2", "above_valence_band_eV": null, "below_conduction_band_eV": null}], "formation_energy_with_fermi_level_at_valence_band_top_eV": {"+2": 2.52, "+1": 3.14, "0": null, "-2": 6.95}, "formation_energy_with_fermi_level_in_mid_gap_eV": 1.57, "growth_for_these_energies": {"favours_the_defect": "most", "chemical_potentials_from_elements_at_0_K_eV": {"Be": -4.85, "Hf": -9.21}, "in_equilibrium_with": ["O₂ gas at 1000 K and 1 bar", "solid BeO from the Materials Project", "solid HfO₂ from the Materials Project"]}, "unpaired_electrons": {"+2": 0, "+1": 1, "0": 0, "-2": 0}}, "bader_charges": {"method": "Bader's partition of r²SCAN's density in our DFT code, on VASP's structures and spins, in units of e. They are usually much smaller than formal charges.", "by_the_cell's_charge": {"+2": {"guest": 1.77, "atom_that_it_replaces": 2.73, "nearest_neighbours": [{"element": "O", "count": 4, "mean_charge": -1.15, "in_the_perfect_crystal": -1.37}]}, "+1": {"guest": 1.76, "atom_that_it_replaces": 2.73, "nearest_neighbours": [{"element": "O", "count": 3, "mean_charge": -1.49, "in_the_perfect_crystal": -1.36}]}, "−2": {"guest": 1.76, "atom_that_it_replaces": 2.73, "nearest_neighbours": [{"element": "O", "count": 3, "mean_charge": -1.47, "in_the_perfect_crystal": -1.33}]}}}, "second_code": {"method": "Our DFT code repeated the stable states in r²SCAN as single points on VASP's structures and spins, with its own PAW files and its own energies of the elements. It then searched each for a lower electronic state, with the spin free and the atoms held. The structures, the band edges, any change in a larger supercell and any hydrogen-like estimate are taken from the first calculation, so those aren't checked.", "levels_above_valence_band": {"(+2/+1)": {"VASP_eV": 0.62, "dft_eV": 0.61, "difference_as_percent_of_the_gap": -0.3}}, "formation_energy_from_the_elements_in_mid_gap": {"VASP_eV": 6.08, "dft_eV": 5.92, "difference_as_percent": -2.6}, "search_by_charge": {"+2": "It found no state more than 0.05 eV lower.", "+1": "It found no state more than 0.05 eV lower.", "−2": "It found no state more than 0.05 eV lower."}}, "g0w0": {"method": "Our DFT code ran G₀W₀ from r²SCAN, without spin–orbit coupling, on the host's own cell, with a k-mesh of 3×3×3, and on the defect's closed shells, with the supercell's 72 sites and one k-point. A closed shell's quasiparticle gives the level with the atoms held, and our own code corrects that for the cell's size, taking its charge as a point. VASP's energy of the relaxation that follows is added where an electron leaves, and subtracted where one arrives. A level that takes several electrons at once is the mean of its steps. These levels weren't converged in the cell's size or checked against measurements, and a d or f level can depend strongly on the functional from which G₀W₀ starts.", "host's_gap_eV": 5.74, "levels": {"(+2/+1)": {"G₀W₀'s_level_above_its_valence_band_eV": 0.94, "as_percent_of_its_gap": 16, "steps": [{"from_charge": 2, "to_charge": 1, "G₀W₀'s_level_with_the_atoms_held_eV": 4.63, "r²SCAN's_relaxation_energy_eV": 3.69}]}}}}, "HSE06": {"method": {"name": "HSE06 supercell at one k-point, with the atoms relaxed from where r²SCAN left them after a search in PBEsol, and from the structures that were supplied afterwards, and corrected for its size, with r²SCAN's changes of energy in a larger supercell of 144 atoms", "program": "Our DFT code, after the semilocal runs in VASP 6.6.1, with our own scripts for the search, the relaxations and the size correction", "known_error": "As it's run here, against 18 measured levels of s and p elements on a site (13 in Si or Ge), this method was 0.08 eV off on average, or 9% of the gap (36% at worst), and mostly too high, where guessing mid-gap is 32% off. That passed our mark. The tests of the method as it's run here weren't blind: the calculation, and our rules for which values count, were refined after results on those cases had been seen, though nothing was fitted to them."}, "values": {"host_band_gap_eV": 5.45, "stable_charges": null, "transition_levels": [{"charges": "+2/+1", "above_valence_band_eV": 0.81, "below_conduction_band_eV": 4.64}, {"charges": "+1/-2", "above_valence_band_eV": null, "below_conduction_band_eV": null}]}}, "DD-RSH-CAM": {"method": {"name": "DD-RSH-CAM supercell at one k-point, with the atoms relaxed from where r²SCAN left them after a search in PBEsol, and from the structures that were supplied afterwards, and corrected for its size, with r²SCAN's changes of energy in a larger supercell of 144 atoms", "program": "Our DFT code, after the semilocal runs in VASP 6.6.1, with our own scripts for the search, the relaxations and the size correction", "known_error": "As it's run here, against 16 measured levels of s and p elements on a site (13 in Si or Ge), this method was 0.10 eV off on average, or 10% of the gap (42% at worst), and mostly too high, where guessing mid-gap is 31% off. That passed our mark. It gave no value for 2 more. The tests of the method as it's run here weren't blind: the calculation, and our rules for which values count, were refined after results on those cases had been seen, though nothing was fitted to them."}, "values": {"host_band_gap_eV": 6.53, "stable_charges": null, "transition_levels": [{"charges": "+2/+1", "above_valence_band_eV": 1.45, "below_conduction_band_eV": 5.08}, {"charges": "+1/-2", "above_valence_band_eV": null, "below_conduction_band_eV": null}]}}}, "formation_energy_from_the_elements_in_mid_gap": {"about": "The guest comes from its element at 0 K, and any atom that it replaces returns to its own, so no compound limits their chemical potentials. The Fermi level is in the middle of HSE06's gap, and each method has its own lowest charge there. The elements have r²SCAN's structures and magnetic orders in each method, but for weak moments and moves worth under 0.05 eV, and any change that r²SCAN found in a larger supercell is added in each. Unless it's noted otherwise, the r²SCAN and rev-vdW-DF2 values are VASP's, shifted by our DFT code's difference from it on single points in r²SCAN. The HSE06 value comes from the same code and supercells as its levels, with no dispersion forces. The rev-vdW-DF2 value comes from single points in VASP on r²SCAN's structures and spins, at each charge within 0.5 eV of the lowest in r²SCAN. HSE06's and rev-vdW-DF2's formation energies haven't been checked against measurements. HSE06's value rests on elemental Hf, and a hybrid is poorly suited to a metal with partly filled d bands.", "r²SCAN": {"program": "VASP, shifted towards our DFT code", "charge": -2, "energy_eV": 5.92}, "HSE06": {"program": "our DFT code", "charge": -2, "energy_eV": 5.84, "by_charge_with_fermi_level_at_valence_band_top_eV": {"−2": 11.29}}, "rev-vdW-DF2": {"program": "VASP, shifted towards our DFT code", "charge": -2, "energy_eV": 5.44}, "agreement": {"on_the_sign": "they agree", "spread_eV": 0.48, "spread_as_percent_of_the_mean_size": 8}}, "explaining_quantities": {"about": "These are for the first supercell, and the charges that came out stable, except those whose energy is only an estimate. Each functional relaxes from the last one's structure, and stops once it's predicted to gain under 8 meV more (16 in r²SCAN, after its first step), so distances may be a few hundredths of an Å off its own minimum, or still the last one's. One k-point can split bonds that should be equal, by as much as 6% for a soft centre in a narrow gap, and so a splitting of that size doesn't show a real distortion. A guest's move off its site may be false too. Orbitals are Kohn–Sham ones at the supercell's one k-point, which misses the band edges, and count from that functional's own valence-band top with no correction for the cell's charge, so they aren't transition levels. The nearest atoms needn't all be bonded.", "host_band_edges_on_r²SCAN's_structure_with_the_mean_potentials_aligned": {"r²SCAN": {"valence_band_top_eV": 0.0, "conduction_band_bottom_eV": 4.29}, "HSE06": {"valence_band_top_eV": -0.7, "conduction_band_bottom_eV": 4.68}}, "host_static_permittivity_in_r²SCAN_principal_values": [15.5, 19.6, 21.4], "r²SCAN": {"moments_and_shares": "within VASP's atomic spheres", "nearest_atoms_of_the_replaced_atom_Å": {"O": [2.04, 2.05, 2.13, 2.14, 2.15, 2.23, 2.25]}, "by_charge": {"+2": {"is_settled": false, "nearest_atoms_Å": {"O": [1.66, 1.66, 1.71, 1.82, 2.47, 2.48, 2.71]}, "guest_off_its_site_Å": 0.91, "largest_move_of_a_host_atom_Å": 1.63, "the_cell's_moment_μB": 0, "highest_filled_orbital": {"eV": -0.11, "percent_on_the_guest": 0}, "lowest_empty_orbital": {"eV": 3.18, "percent_on_the_guest": 0}}, "+1": {"is_settled": false, "no_atom_moved_in_this_functional": true, "nearest_atoms_Å": {"O": [1.54, 1.58, 1.6, 2.8, 2.87, 2.98], "Zr": [2.76]}, "guest_off_its_site_Å": 1.19, "largest_move_of_a_host_atom_Å": 1.02, "the_cell's_moment_μB": 1, "moment_on_the_guest_μB": 0.0, "highest_filled_orbital": {"eV": -0.04, "percent_on_the_guest": 0}, "lowest_empty_orbital": {"eV": 1.28, "percent_on_the_guest": 0}}, "-2": {"is_settled": false, "no_atom_moved_in_this_functional": true, "nearest_atoms_Å": {"O": [1.54, 1.55, 1.59, 2.83, 2.97], "Hf": [2.61], "Zr": [3.09]}, "guest_off_its_site_Å": 1.06, "largest_move_of_a_host_atom_Å": 0.23, "the_cell's_moment_μB": 0, "highest_filled_orbital": {"eV": 0.01, "percent_on_the_guest": 0}, "lowest_empty_orbital": {"eV": 4.53, "percent_on_the_guest": 0}}}}, "HSE06": {"moments_and_shares": "Hirshfeld's and Voronoi's, in our DFT code", "nearest_atoms_of_the_replaced_atom_Å": {"O": [2.05, 2.06, 2.14, 2.14, 2.16, 2.24, 2.25]}, "by_charge": {"+2": {"is_settled": false, "nearest_atoms_Å": {"O": [1.64, 1.65, 1.69, 1.8, 2.46, 2.52, 2.66]}, "guest_off_its_site_Å": 0.92, "largest_move_of_a_host_atom_Å": 1.7, "the_cell's_moment_μB": 0, "highest_filled_orbital": {"eV": -0.11, "percent_on_the_guest": 0}, "lowest_empty_orbital": {"eV": 5.28, "percent_on_the_guest": 1}}, "+1": {"is_settled": false, "nearest_atoms_Å": {"O": [1.54, 1.57, 1.6, 2.79, 2.87, 2.98], "Zr": [2.76]}, "guest_off_its_site_Å": 1.23, "largest_move_of_a_host_atom_Å": 1.04, "the_cell's_moment_μB": 1, "moment_on_the_guest_μB": 0.0, "highest_filled_orbital": {"eV": -0.04, "percent_on_the_guest": 0}, "lowest_empty_orbital": {"eV": 2.88, "percent_on_the_guest": 0}}, "-2": {"is_settled": false, "nearest_atoms_Å": {"O": [1.54, 1.55, 1.59, 2.83, 2.96], "Hf": [2.61], "Zr": [3.08]}, "guest_off_its_site_Å": 1.05, "largest_move_of_a_host_atom_Å": 0.23, "the_cell's_moment_μB": 0, "highest_filled_orbital": {"eV": 0.0, "percent_on_the_guest": 0}, "lowest_empty_orbital": {"eV": 5.71, "percent_on_the_guest": 0}}}}, "DD-RSH-CAM": {"moments_and_shares": "Hirshfeld's and Voronoi's, in our DFT code", "nearest_atoms_of_the_replaced_atom_Å": {"O": [2.05, 2.06, 2.13, 2.14, 2.15, 2.26, 2.26]}, "by_charge": {"+2": {"is_settled": false, "nearest_atoms_Å": {"O": [1.63, 1.64, 1.68, 1.79, 2.47, 2.57, 2.66]}, "guest_off_its_site_Å": 0.93, "largest_move_of_a_host_atom_Å": 1.74, "the_cell's_moment_μB": 0, "highest_filled_orbital": {"eV": -0.12, "percent_on_the_guest": 0}, "lowest_empty_orbital": {"eV": 6.49, "percent_on_the_guest": 0}}, "+1": {"is_settled": false, "nearest_atoms_Å": {"O": [1.53, 1.57, 1.61, 2.82, 2.9, 2.98], "Zr": [2.75]}, "guest_off_its_site_Å": 1.25, "largest_move_of_a_host_atom_Å": 1.09, "the_cell's_moment_μB": 1, "moment_on_the_guest_μB": 0.0, "highest_filled_orbital": {"eV": -0.05, "percent_on_the_guest": 0}, "lowest_empty_orbital": {"eV": 4.42, "percent_on_the_guest": 0}}, "-2": {"is_settled": false, "nearest_atoms_Å": {"O": [1.53, 1.55, 1.57, 2.83, 2.97], "Hf": [2.6], "Zr": [3.07]}, "guest_off_its_site_Å": 1.07, "largest_move_of_a_host_atom_Å": 0.24, "the_cell's_moment_μB": 0, "highest_filled_orbital": {"eV": -0.01, "percent_on_the_guest": 0}, "lowest_empty_orbital": {"eV": 6.8, "percent_on_the_guest": 0}}}}}, "structure": {"host": {"relaxed_in": "r²SCAN", "relaxed_by": "our DFT code", "cell": {"a": 5.133, "b": 5.204, "c": 5.312, "alpha": 89.89, "beta": 80.57, "gamma": 89.85}, "sites": [["Hf", "2i", 0.2229, 0.4587, 0.2084], ["Zr", "2i", 0.2246, 0.0427, 0.7095], ["O", "2i", 0.0505, 0.7554, 0.9784], ["O", "2i", 0.052, 0.7403, 0.4782], ["O", "2i", 0.4289, 0.167, 0.3435], ["O", "2i", 0.4318, 0.3345, 0.8447]], "starting_structure": "an ordered model of a disordered alloy, made by putting other elements into a structure from the Materials Project or the Crystallography Open Database and relaxing it with the learned potential PET-OMat"}, "defect_in_r²SCAN": {"supercell_vectors_Å": [[-6.006, 5.199, -5.218], [-6.042, -5.209, -5.214], [-3.35, 0.023, 10.493]], "the_16_nearest_atoms_from_the_guest_by_charge_Å": {"+2, not settled": [["O", 0.03, 1.39, 0.9], ["O", -0.33, -1.0, 1.28], ["O", -0.75, -0.89, -1.25], ["O", 1.71, -0.23, -0.57], ["O", -0.42, 1.77, -1.68], ["O", 2.03, -1.43, 0.17], ["O", 1.72, -0.56, -2.02], ["Hf", -0.94, 0.54, 2.66], ["Zr", -1.44, -2.51, 0.05], ["Zr", -1.4, 2.7, 0.0], ["O", -2.69, 1.23, -0.72], ["Hf", -1.87, 0.58, -2.53], ["Zr", 1.22, -2.1, 2.26], ["O", -3.14, -1.34, 0.4], ["O", -2.14, 2.03, 1.95], ["Zr", 0.35, -2.09, -2.89]], "+1, not settled": [["O", 1.51, -0.06, -0.33], ["O", -0.68, 0.32, 1.39], ["O", -1.09, 0.35, -1.12], ["Zr", -2.33, 1.41, 0.47], ["O", 1.06, 2.49, 0.72], ["O", 0.9, -2.28, -1.48], ["O", 0.9, -2.83, -0.26], ["Zr", 2.78, 1.42, 0.43], ["O", 1.14, 0.59, -2.91], ["O", -1.19, -2.34, 1.8], ["O", -1.82, -2.37, -1.13], ["Zr", -0.52, 1.86, -2.57], ["O", 2.1, 0.77, 2.35], ["Zr", 0.36, 1.86, 2.66], ["Hf", 2.44, -0.73, -2.13], ["O", -1.66, 2.9, -0.94]], "-2, not settled": [["O", 0.22, -1.17, 0.97], ["O", 0.86, 1.29, 0.0], ["O", -0.13, -0.39, -1.54], ["Hf", 1.55, 0.76, -1.96], ["O", 2.62, -0.81, -0.71], ["O", -2.71, -0.87, -0.85], ["Zr", 1.93, -2.31, 0.7], ["O", -1.68, 1.89, 1.82], ["O", -2.2, 1.98, -1.01], ["O", -2.23, -0.82, 2.07], ["Zr", -1.43, -1.8, -2.31], ["Zr", -0.54, -1.79, 2.86], ["O", 0.33, 2.24, -2.62], ["Zr", 1.93, 2.9, 0.68], ["O", 3.03, -0.7, 1.91], ["O", 1.24, 2.29, 2.61]]}}}, "notes": {"on all the methods": ["Charges from +2 to −2 were calculated, in a supercell of 72 atoms whose images lie 9.5 Å apart. There, at one mean-value k-point, away from Γ, VASP relaxed 125 defect structures with PBEsol, and then, with r²SCAN, the best at each charge that the defect held. A relaxation stops, often at its first step in the second functional, once it is predicted to gain under 4 meV more in the first or 8 meV in the second (16 after its first step), and that gain is counted. One that runs out of steps may have up to 50 meV left. The size correction (after Kumagai and Oba) uses a static permittivity of 16 to 21 by axis. Of the structures in PBEsol, 60 began from random distortions, at charges of +2, +1, 0, −1 and −2, and 32 of these came to no usable end. Where PBEsol left other forms near the best there, the lowest few were relaxed in r²SCAN too. Last, nine in PBEsol began from the best structure of a nearby charge. That stage found no clearly lower state that is counted. After all that, one more structure was supplied, since other runs of ours suggested a lower state or a further stable charge. At +1 there was one that we had relaxed from the same defect's structure in a like crystal. That one was relaxed in r²SCAN in the first supercell and, if it was sound there, in the larger one, which decides. That lowered r²SCAN's own state by 0.38 eV at +1. No such find was supplied at other charges, whose changes in the larger supercell stay as they were.", "This Be has no valence electron left to give once the defect's charge is −2, so at +2 the further holes are on the host's atoms.", "Only the nearest neighbours are listed, so longer bonds may be left out.", "Every value leaves out spin–orbit coupling, which in r²SCAN hardly changes the host's gap.", "The host was relaxed with its symmetry kept. On a coarser k-mesh that both codes took, VASP's gap with the supercell's PAW files differs from our DFT code's in HSE06 by −0.027 eV (−0.5%), and in DD-RSH-CAM by −0.047 eV (−0.7%). The conduction-band bottom is set by our DFT code's gap, so depths below it from VASP's cells would change by as much against VASP's own.", "DD-RSH-CAM's share of exact exchange comes from the electronic permittivity in r²SCAN, and wasn't made self-consistent. Fitted to the screening in the random-phase approximation on r²SCAN's bands, its inverse range is 1.49 Å⁻¹.", "The search can still miss a lower structure. In 91 settled defects of a random sample, twelve further random starting structures at each charge that they held lowered the least energy at some Fermi level by over 0.1 eV in 11, in r²SCAN's first supercell. The median of those falls was 0.4 eV (17% of the gap), and the largest 1.9 eV. Counting unstable charges too, 27 of 424 states fell by over 0.1 eV. This record's values include no such further random structures.", "To scale any error here, 0.1 eV is 1.9% of this crystal's gap in HSE06. The tests and other runs of ours that the methods' notes cite mostly used earlier builds of the programs."], "on r²SCAN": ["Aligned by the mean electrostatic potential, HSE06's valence-band top lies 0.70 eV below r²SCAN's, and its conduction-band bottom 0.39 eV above r²SCAN's, whose gap is 4.29 eV with the supercell's settings. Unless it is said below, a deep level stays put while those edges move, so its depth changes by that edge's shift.", "With r²SCAN, VASP also relaxed the states that are stable or nearly so in a larger supercell, of 144 atoms whose images lie 12.4 Å apart, and corrected them likewise. That changed their energies by +0.09 eV at +2, +0.08 eV at +1, +0.09 eV at 0, 0.00 eV at −1 with the hole trapped and +0.05 eV at −2. The results include those changes, while the structures and the relaxation that follows a capture are the first cell's. Any other charge takes the change of the nearest one that was repeated without a trapped carrier. Counting from the valence-band top, the first cell alone gave (+2/+1) at 0.63 eV; (+1/−2) at 1.28 eV. Not all of that is settled.", "At a charge of −2, it has 3 O at 1.54 to 1.59 Å, where Hf had 7 O at 2.04 to 2.25 Å (of which 4 O are now 2.97 to 3.15 Å away), and lies 1.1 Å off the site. At a charge of +1, with one unpaired electron and 83% of the atoms' spin on two O, it has 3 O at 1.54 to 1.60 Å, where Hf had 7 O at 2.04 to 2.25 Å (of which 4 O are now 2.87 to 3.20 Å away), and lies 1.2 Å off the site, and one O atom has moved 1.0 Å off its site, and two O have formed a bond of 1.33 Å. At a charge of +2, it has 4 O at 1.66 to 1.82 Å, where Hf had 7 O at 2.04 to 2.25 Å (of which 3 O are now 2.47 to 2.71 Å away), and lies 0.9 Å off the site, and one O atom has moved 1.6 Å towards the defect's site, and two O have formed a bond of 1.45 Å.", "At a charge of 0 it or the atoms near it can rearrange, but the best such structure that was found misses being stable by 0.39 eV where it comes nearest: it has 4 O at 1.60 to 1.87 Å, where Hf had 7 O at 2.04 to 2.25 Å (of which 3 O are now 2.41 to 3.08 Å away), and lies 0.8 Å off the site, and one O atom has moved 1.2 Å towards the defect's site, and two O have formed a bond of 1.51 Å.", "The following capture's numbers are only for information, and aren't settled, since the energy of one of its two charges isn't. At a charge of +1 the defect can capture an electron from the conduction-band bottom, which frees 3.72 eV. The atoms then move, by 4.4 amu^½ Å in mass-weighted distance, and give 1.20 eV to phonons, so the emission peaks at 2.52 eV. Of that relaxation, 0.32 eV is the correction for the cell's size, mostly for the ions' polarisation beyond it. The motion and its forces are only those within the cell. By the forces that set off that motion, the phonons' mean energy is 100 meV, and so the Huang–Rhys factor is 12. That makes the band 0.82 eV wide at half its height in the cold, and 0.83 eV at 300 K. The two states' parabolas cross 1.3 eV up, which is the classical barrier to capture without light. Any error in HSE06's gap passes into these energies. This capture is at the level (+1/0), 1.66 eV above the valence-band top and 3.72 eV below the conduction-band bottom. That isn't among the levels above, since the state at a charge of 0 misses being stable by 0.39 eV where it comes nearest. In that state, it has 4 O at 1.60 to 1.87 Å, where Hf had 7 O at 2.04 to 2.25 Å (of which 3 O are now 2.41 to 3.08 Å away), and lies 0.8 Å off the site, and one O atom has moved 1.2 Å towards the defect's site, and two O have formed a bond of 1.51 Å.", "The closed shell at a charge of 0 came out unstable beside a stable open one, from whose structure it may not have been started. So a lower form or spin of it may have been missed, and its energy and levels aren't settled.", "These numbers aren't settled, and are only for information. The charges that came out stable are +2, +1 and −2. With the Fermi level at the valence-band top, the formation energy came out at 4.80 eV at a charge of 0. Counted from the valence-band top, the runs put the level (+1/−2) at 1.27 eV.", "With the Fermi level at the valence-band top, the formation energy is 5.74 eV at a charge of −1. By these runs that charge is never stable.", "O₂ is taken as no richer than at 1000 K and 1 bar, and all else is at 0 K. With the Fermi level less than 1.91 eV below the conduction-band bottom its energy is below zero, so it would form until it had pushed the Fermi level back.", "The level (+2/+1) lies inside r²SCAN's own valence band, and would leave the gap if it moved with that edge to HSE06's. HSE06 often makes so wide a gap too narrow, by a few tenths of an eV or, in the widest, by over 2 eV, so levels may lie further from one edge or both than is given, and one just inside the true gap may be missed. The edges' error also passes into the formation energies of charged states, and of those with a shallow or localised carrier.", "At a charge of +2, some of the holes are in a bond between the host's own O atoms. In r²SCAN the lowest such bond that we found in the perfect crystal, calculated likewise, has its own level (+2/0) 0.42 eV above the valence-band top. The perfect crystal wasn't tried with several such bonds, which may attract each other, so a level at which a second one forms may still be the host's.", "The chemical potentials rest on energies at 0 K in r²SCAN, by our DFT code, of the elements, the host and any competing phases, each relaxed within its symmetry and searched for lower magnetic states in small cells. Those phases were picked from lists of known and predicted crystals by earlier calculations and learned potentials' estimates, so one may have been missed. Unmeasured cells that seem to be only the host with a little of the guest weren't counted.", "Between the charges +2 and +1 this Be's Bader charge changes by only 0.01 e, so the carriers that make that difference probably lie mostly on the host's atoms.", "Between the charges +1 and −2 this Be's Bader charge changes by only 0.01 e, so the carriers that make that difference probably lie mostly on the host's atoms."], "on HSE06": ["Our DFT code then relaxed the perfect cell and seven of the defect's structures in HSE06, on the same lattice. The perfect cell's atoms moved by up to 0.02 Å, which gained 0.10 eV, and the defect's structures were given the same moves beforehand. The valence-band top and the gap of 5.45 eV are HSE06's by our DFT code for the crystal's own cell, whose atoms were relaxed likewise, but on a k-mesh and with its symmetry kept. That widened the gap by 0.07 eV.", "The study in r²SCAN has these doubts. The closed shell at a charge of 0 came out unstable beside a stable open one, from whose structure it may not have been started. So a lower form or spin of it may have been missed, and its energy and levels aren't settled. The hybrid started only from what was supplied, and from that study's structures, so a level beside a charge of 0 isn't settled here either.", "At each structure's end our DFT code searched for a lower electronic state, with the net spin free. The atoms were held in that search, so it can miss a state that is lower only once they have moved. For the states that count it found none more than 0.03 eV lower.", "Last, this hybrid relaxed the defect straight from each supplied structure. At +1 that gave the state that counts, whose gain on relaxing is from there.", "With r²SCAN, VASP also relaxed the states that are stable or nearly so in a larger supercell, of 144 atoms whose images lie 12.4 Å apart, and corrected them likewise. That changed their energies by +0.09 eV at +2, +0.08 eV at +1, +0.09 eV at 0, 0.00 eV at −1 and +0.05 eV at −2. HSE06 wasn't run in that cell, and its energies at those charges are given the same changes. Any other charge takes the change of the nearest one that was repeated without a trapped carrier. Where its own hole is spread and not trapped, that state takes the change of the one without it.", "As the Fermi level rises through the gap, the defect's charge seems to go from +2 to +1, then −2. (+2/+1) lies 0.81 eV above the valence-band top and 4.64 eV below the conduction-band bottom. (+1/−2) isn't settled, and came out 1.42 eV above the valence-band top and 4.03 eV below the conduction-band bottom. It takes more than one electron at once (negative U), and there the charge 0 lies 0.44 eV higher and −1 lies 0.42 eV higher.", "Counting from the valence-band top, the study from r²SCAN's energies, in HSE06's gap of 5.38 eV on r²SCAN's structure, has (+2/+1) at 0.62 eV; (+1/−2) at 1.27 eV. Not all of that study's levels are settled.", "At a charge of −2, it has 3 O at 1.54 to 1.59 Å, where Hf had 7 O at 2.05 to 2.25 Å (of which 4 O are now 2.96 to 3.13 Å away), and lies 1.1 Å off the site. At a charge of +1, with one unpaired electron and 90% of the atoms' spin on two O, it has 3 O at 1.54 to 1.60 Å, where Hf had 7 O at 2.05 to 2.25 Å (of which 4 O are now 2.87 to 3.23 Å away), and lies 1.2 Å off the site, and one O atom has moved 1.0 Å off its site, and two O have formed a bond of 1.30 Å. At a charge of +2, it has 4 O at 1.64 to 1.80 Å, where Hf had 7 O at 2.05 to 2.25 Å (of which 3 O are now 2.46 to 2.66 Å away), and lies 0.9 Å off the site, and one O atom has moved 1.7 Å towards the defect's site, and two O have formed a bond of 1.40 Å.", "At a charge of 0 it can rearrange, but the best such structure that was found misses being stable by 0.44 eV where it comes nearest: it has 4 O at 1.60 to 1.86 Å, where Hf had 7 O at 2.05 to 2.25 Å (of which 3 O are now 2.39 to 3.09 Å away), and lies 0.8 Å off the site, and one O atom has moved 1.2 Å towards the defect's site, and two O have formed a bond of 1.45 Å.", "The defect's own relaxation in HSE06 gained 0.15 eV at +2, 0.05 eV at +1, 0.06 eV at 0, 0.02 eV at −1 and 0.01 eV at −2.", "The following capture's numbers are only for information, and aren't settled, since one of its two states isn't counted as stable. At a charge of +1 the defect can capture an electron from the conduction-band bottom, which frees 3.59 eV. The atoms then move, by 4.5 amu^½ Å in mass-weighted distance, and give 1.30 eV to phonons, so the emission peaks at 2.28 eV. Of that relaxation, 0.33 eV is the correction for the cell's size, mostly for the ions' polarisation beyond it. The motion and its forces are only those within the cell. By the forces that set off that motion, the phonons' mean energy is 106 meV, and so the Huang–Rhys factor is 12. That makes the band 0.88 eV wide at half its height in the cold, and 0.89 eV at 300 K. The two states' parabolas cross 1.00 eV up, which is the classical barrier to capture without light. Any error in HSE06's gap passes into these energies. This capture is at the level (+1/0), 1.86 eV above the valence-band top and 3.59 eV below the conduction-band bottom. That isn't among the levels above, since the state at a charge of 0 misses being stable by 0.44 eV where it comes nearest. In that state, it has 4 O at 1.60 to 1.86 Å, where Hf had 7 O at 2.05 to 2.25 Å (of which 3 O are now 2.39 to 3.09 Å away), and lies 0.8 Å off the site, and one O atom has moved 1.2 Å towards the defect's site, and two O have formed a bond of 1.45 Å.", "HSE06 often makes so wide a gap too narrow, by a few tenths of an eV or, in the widest, by over 2 eV, so levels may lie further from one edge or both than is given, and one just inside the true gap may be missed.", "The search can miss holes that are trapped on separate anions, and the hybrid was given a further start for them only where its notes say so, on one choice of atoms. So a state with several holes may lie lower than any here, by some tenths of an eV or more, which would move or add levels on the valence band's side.", "At a charge of +2, some of the holes are in a bond between the host's own O atoms. In HSE06 the lowest such bond that we found in the perfect crystal, calculated likewise, has its own level (+2/0) 0.58 eV above the valence-band top. The perfect crystal wasn't tried with several such bonds, which may attract each other, so a level at which a second one forms may still be the host's."], "on DD-RSH-CAM": ["Our DFT code then relaxed the perfect cell and seven of the defect's structures in DD-RSH-CAM, on the same lattice. The perfect cell's atoms moved by up to 0.06 Å, which gained 0.20 eV, and the defect's structures were given the same moves beforehand. The valence-band top and the gap of 6.53 eV are DD-RSH-CAM's by our DFT code for the crystal's own cell, whose atoms were relaxed likewise, but on a k-mesh and with its symmetry kept. That widened the gap by 0.14 eV. DD-RSH-CAM's share of exact exchange falls from 100% at short range to 21% at long range, which is the inverse of the crystal's electronic permittivity, and is half way between at 0.3 Å. Where a band edge is made of d levels whose shell isn't full, DD-RSH-CAM's gap can be far too wide: by 1 to 3 eV in the monoxides from MnO to NiO (Liu et al., 2020, J. Phys.: Condens. Matter 32, 015502). In our tests it is 0.7 eV too wide in TiO₂, whose shell is empty, and in LiCoO₂, whose cobalt has no moment, it is 6.5 eV where HSE06 gives 4.2.", "The study in r²SCAN has these doubts. The closed shell at a charge of 0 came out unstable beside a stable open one, from whose structure it may not have been started. So a lower form or spin of it may have been missed, and its energy and levels aren't settled. The hybrid started only from what was supplied, and from that study's structures, so a level beside a charge of 0 isn't settled here either.", "At each structure's end our DFT code searched for a lower electronic state, with the net spin free. The atoms were held in that search, so it can miss a state that is lower only once they have moved. For the states that count it found none more than 0.03 eV lower.", "Last, this hybrid relaxed the defect straight from each supplied structure. At +1 that gave the state that counts, whose gain on relaxing is from there.", "With r²SCAN, VASP also relaxed the states that are stable or nearly so in a larger supercell, of 144 atoms whose images lie 12.4 Å apart, and corrected them likewise. That changed their energies by +0.09 eV at +2, +0.08 eV at +1, +0.09 eV at 0, 0.00 eV at −1 and +0.05 eV at −2. DD-RSH-CAM wasn't run in that cell, and its energies at those charges are given the same changes. Any other charge takes the change of the nearest one that was repeated without a trapped carrier. Where its own hole is spread and not trapped, that state takes the change of the one without it.", "As the Fermi level rises through the gap, the defect's charge seems to go from +2 to +1, then −2. (+2/+1) lies 1.45 eV above the valence-band top and 5.08 eV below the conduction-band bottom. (+1/−2) isn't settled, and came out 2.14 eV above the valence-band top and 4.38 eV below the conduction-band bottom. It takes more than one electron at once (negative U), and there the charge 0 lies 0.59 eV higher and −1 lies 0.29 eV higher.", "Counting from the valence-band top, the study from r²SCAN's energies, in HSE06's gap of 5.4 eV, has (+2/+1) at 0.62 eV; (+1/−2) at 1.27 eV. That puts (+2/+1) 4.76 eV and (+1/−2) 4.11 eV below HSE06's conduction-band bottom. Not all of that study's levels are settled.", "At a charge of −2, it has 3 O at 1.53 to 1.57 Å, where Hf had 7 O at 2.05 to 2.26 Å (of which 4 O are now 2.97 to 3.19 Å away), and lies 1.1 Å off the site. At a charge of +1, with one unpaired electron and 93% of the atoms' spin on two O, it has 3 O at 1.53 to 1.61 Å, where Hf had 7 O at 2.05 to 2.26 Å (of which 4 O are now 2.90 to 3.25 Å away), and lies 1.2 Å off the site, and one O atom has moved 1.1 Å off its site, and two O have formed a bond of 1.29 Å. At a charge of +2, it has 4 O at 1.63 to 1.79 Å, where Hf had 7 O at 2.05 to 2.26 Å (of which 3 O are now 2.47 to 2.66 Å away), and lies 0.9 Å off the site, and one O atom has moved 1.7 Å towards the defect's site, and two O have formed a bond of 1.38 Å.", "At a charge of 0 it can rearrange, but the best such structure that was found misses being stable by 0.59 eV where it comes nearest: it has 4 O at 1.59 to 1.88 Å, where Hf had 7 O at 2.05 to 2.26 Å (of which 3 O are now 2.39 to 3.10 Å away), and lies 0.8 Å off the site, and one O atom has moved 1.3 Å towards the defect's site, and two O have formed a bond of 1.44 Å.", "The defect's own relaxation in DD-RSH-CAM gained 0.31 eV at +2, 0.11 eV at +1, 0.12 eV at 0, 0.07 eV at −1 and 0.04 eV at −2.", "The following capture's numbers are only for information, and aren't settled, since one of its two states isn't counted as stable. At a charge of −1 the defect can capture an electron from the conduction-band bottom, which frees 4.68 eV. The atoms then move, by 2.9 amu^½ Å in mass-weighted distance, and give 1.63 eV to phonons, so the emission peaks at 3.05 eV. Of that relaxation, 0.34 eV is the correction for the cell's size, mostly for the ions' polarisation beyond it. The motion and its forces are only those within the cell. By the forces that set off that motion, the phonons' mean energy is 61 meV, and so the Huang–Rhys factor is 27. That makes the band 0.74 eV wide at half its height in the cold, and 0.82 eV at 300 K. The two states' parabolas cross 1.4 eV up, which is the classical barrier to capture without light. Any error in DD-RSH-CAM's gap passes into these energies. This capture is at the level (−1/−2), 1.85 eV above the valence-band top and 4.68 eV below the conduction-band bottom. That isn't among the levels above, since the state at a charge of −1 misses being stable by 0.29 eV where it comes nearest. In that state, with one unpaired electron and 72% of the atoms' spin on one O, it has 3 O at 1.52 to 1.56 Å, where Hf had 7 O at 2.05 to 2.26 Å (of which 4 O are now 2.96 to 3.23 Å away), and lies 1.1 Å off the site.", "The search can miss holes that are trapped on separate anions, and the hybrid was given a further start for them only where its notes say so, on one choice of atoms. So a state with several holes may lie lower than any here, by some tenths of an eV or more, which would move or add levels on the valence band's side.", "At a charge of +2, some of the holes are in a bond between the host's own O atoms. In DD-RSH-CAM the lowest such bond that we found in the perfect crystal, calculated likewise, has its own level (+2/0) 1.29 eV above the valence-band top. The perfect crystal wasn't tried with several such bonds, which may attract each other, so a level at which a second one forms may still be the host's."]}, "run_times": ["HSE06 single point, with a search for lower states, in our DFT code (72 atoms): 518 s on 8 vCPUs (AMD EPYC).", "HSE06 relaxation, with a search for lower states, in our DFT code, 7 runs (72 atoms): 307 to 4,310 s each on 8 vCPUs (AMD EPYC, Intel Xeon).", "HSE06 band edges of the host in our DFT code (12 atoms): 26 s on 16 vCPUs (AMD EPYC).", "HSE06 relaxation of the host's own cell in our DFT code (12 atoms): 180 s on 8 vCPUs (Intel Xeon).", "HSE06 band edges of the host in our DFT code (12 atoms): 40 s on 8 vCPUs (AMD EPYC).", "DD-RSH-CAM single point, with a search for lower states, in our DFT code (72 atoms): 738 s on 8 vCPUs (AMD EPYC).", "DD-RSH-CAM relaxation, with a search for lower states, in our DFT code, 7 runs (72 atoms): 609 to 4,104 s each on 8 vCPUs (AMD EPYC, Intel Xeon).", "DD-RSH-CAM band edges of the host in our DFT code (12 atoms): 32 s on 16 vCPUs (AMD EPYC).", "DD-RSH-CAM relaxation of the host's own cell in our DFT code (12 atoms): 278 s on 8 vCPUs (Intel Xeon).", "DD-RSH-CAM band edges of the host in our DFT code (12 atoms): 132 s on 8 vCPUs (AMD EPYC).", "HSE06 relaxation, with a search for lower states, in our DFT code (72 atoms): 32 s on one H100.", "HSE06 single point, with a search for lower states, in our DFT code (72 atoms): 12 s on one H100.", "DD-RSH-CAM relaxation, with a search for lower states, in our DFT code (72 atoms): 49 s on one H100.", "DD-RSH-CAM single point, with a search for lower states, in our DFT code (72 atoms): 14 s on one H100.", "HSE06 single point of a reference in our DFT code, 2 runs (2 atoms): 10 to 61 s each on 8 vCPUs (AMD EPYC).", "r²SCAN single point, with a search for lower states, in our DFT code, 4 runs (72 atoms): 38 to 158 s each on 8 vCPUs (AMD EPYC, AMD EPYC 9755, Intel Xeon).", "r²SCAN single point of a reference in our DFT code, 2 runs (2 atoms): 3 to 7 s each on 8 vCPUs (AMD EPYC).", "G₀W₀ of the host in our DFT code (12 atoms): 14 s on 16 vCPUs (AMD EPYC).", "G₀W₀ of a doped supercell in our DFT code (72 atoms): 95 s on 16 vCPUs (Intel Xeon)."]}